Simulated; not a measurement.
{"series": "A molecule breaks one of a surface atom's bonds (the etchant: HCl; the proton's relay: none; the surface: Ge(110), with one H on each top Ge atom; the site: 1; the atom's end groups: H; the atom's bonds to the solid: 3; the kind of bond: one to the solid)", "what_changes": "the bond", "about": "These values are gathered from the members' own records, and the series may have further members that aren't given here. A pair of members is compared in the methods that have both. The methods disagree on it if two put it in opposite orders, each by more than any stated margin, and it's otherwise too close to tell if one is within that margin. Signs are counted likewise. A percentage is null where the mean size is within the margin. Agreement between methods doesn't show that they're right.", "quantities": [{"quantity": "the barrier from the lowest earlier minimum on the surface to the saddle, in eV", "methods_and_checks": ["Plane-wave PAW DFT on slabs in VASP 6.6.1, with no zero-point terms. A learned potential proposed the structures, r²SCAN+rVV10 converged them, and any other method is a single point on those. Where 17 saddles from the same search were set against experiments, mostly for small molecules on silicon and metals, r²SCAN+rVV10's energy from the gas was off by 0.38 eV on average (70% of their mean size), and too low in 16. Against seven measured activation energies of eliminations from silanes, halodisilanes and germanes in the gas, r²SCAN+rVV10 with zero-point terms was off by 0.18 eV on average (8%), and missed our mark on the changes between like reactions (0.28 eV off, or about 100% of their mean size). On those molecules ωB97M-V (7%) and CCSD(T) (5%) met our marks. The highest step of one atom's removal didn't predict the measured activation energies of eight whole etches of Si and SiO₂, and missed our mark. Three of those, all by halogens or their atoms, had a stage for which no path to a stable product was found, and the other five were off by 0.8 eV on average (about 80%). These checks, and any counts of repeated searches, are from calculations in our DFT code, another code. The quickest 26 of 28 steps that were searched afresh in both codes had the same sort of outcome, though in one a search found only a part of the path. Their r²SCAN+rVV10 barriers and other energies differed by a mean 0.018 eV (under 2%), and by at most 0.05 eV but for two reaction energies (0.13 and 0.28 eV), whose searches probably found different products. The other 2 weren't compared. RPBE has no dispersion term, so can put a state that dispersion binds, as it does a large adsorbed molecule, far too high. The methods' agreement is therefore also counted without it. A value “on a cluster” is a hybrid's on the slab, corrected to the named method on a cluster that is cut from it, and so isn't independent of that hybrid's."], "agreement": {"margin": 0.03, "all methods but RPBE and ωB97M-V on a cluster": {"on_each_pair's_order": {"agree": 0, "disagree": 0, "too_close_to_tell": 1}}, "all methods": {"on_each_pair's_order": {"agree": 0, "disagree": 0, "too_close_to_tell": 1}}, "HSE06-D3(BJ) against r²SCAN+rVV10": {"on_each_pair's_order": {"agree": 0, "disagree": 0, "too_close_to_tell": 1}, "mean_difference": 0.09, "mean_absolute_difference_as_percent_of_the_mean_size": 4.6}, "rev-vdW-DF2 against r²SCAN+rVV10": {"on_each_pair's_order": {"agree": 0, "disagree": 0, "too_close_to_tell": 1}, "mean_difference": -0.17, "mean_absolute_difference_as_percent_of_the_mean_size": 8.7}, "RPBE against r²SCAN+rVV10": {"on_each_pair's_order": {"agree": 1, "disagree": 0}, "mean_difference": 0.085, "mean_absolute_difference_as_percent_of_the_mean_size": 4.3}, "ωB97M-V on a cluster against r²SCAN+rVV10": {"on_each_pair's_order": {"agree": 1, "disagree": 0}, "mean_difference": 0.265, "mean_absolute_difference_as_percent_of_the_mean_size": 13.6}}}, {"quantity": "the largest rise on the whole way from the reactants to the products, any desorption included, in eV", "methods_and_checks": ["Plane-wave PAW DFT on slabs in VASP 6.6.1, with no zero-point terms. A learned potential proposed the structures, r²SCAN+rVV10 converged them, and any other method is a single point on those. Where 17 saddles from the same search were set against experiments, mostly for small molecules on silicon and metals, r²SCAN+rVV10's energy from the gas was off by 0.38 eV on average (70% of their mean size), and too low in 16. Against seven measured activation energies of eliminations from silanes, halodisilanes and germanes in the gas, r²SCAN+rVV10 with zero-point terms was off by 0.18 eV on average (8%), and missed our mark on the changes between like reactions (0.28 eV off, or about 100% of their mean size). On those molecules ωB97M-V (7%) and CCSD(T) (5%) met our marks. The highest step of one atom's removal didn't predict the measured activation energies of eight whole etches of Si and SiO₂, and missed our mark. Three of those, all by halogens or their atoms, had a stage for which no path to a stable product was found, and the other five were off by 0.8 eV on average (about 80%). These checks, and any counts of repeated searches, are from calculations in our DFT code, another code. The quickest 26 of 28 steps that were searched afresh in both codes had the same sort of outcome, though in one a search found only a part of the path. Their r²SCAN+rVV10 barriers and other energies differed by a mean 0.018 eV (under 2%), and by at most 0.05 eV but for two reaction energies (0.13 and 0.28 eV), whose searches probably found different products. The other 2 weren't compared. RPBE has no dispersion term, so can put a state that dispersion binds, as it does a large adsorbed molecule, far too high. The methods' agreement is therefore also counted without it. A value “on a cluster” is a hybrid's on the slab, corrected to the named method on a cluster that is cut from it, and so isn't independent of that hybrid's."], "agreement": {"margin": 0.03, "all methods but RPBE and ωB97M-V on a cluster": {"on_each_pair's_order": {"agree": 0, "disagree": 0, "too_close_to_tell": 1}}, "all methods": {"on_each_pair's_order": {"agree": 0, "disagree": 0, "too_close_to_tell": 1}}, "HSE06-D3(BJ) against r²SCAN+rVV10": {"on_each_pair's_order": {"agree": 0, "disagree": 0, "too_close_to_tell": 1}, "mean_difference": 0.09, "mean_absolute_difference_as_percent_of_the_mean_size": 4.6}, "rev-vdW-DF2 against r²SCAN+rVV10": {"on_each_pair's_order": {"agree": 0, "disagree": 0, "too_close_to_tell": 1}, "mean_difference": -0.17, "mean_absolute_difference_as_percent_of_the_mean_size": 8.7}, "RPBE against r²SCAN+rVV10": {"on_each_pair's_order": {"agree": 1, "disagree": 0}, "mean_difference": 0.125, "mean_absolute_difference_as_percent_of_the_mean_size": 6.4}, "ωB97M-V on a cluster against r²SCAN+rVV10": {"on_each_pair's_order": {"agree": 1, "disagree": 0}, "mean_difference": 0.265, "mean_absolute_difference_as_percent_of_the_mean_size": 13.6}}}, {"quantity": "the saddle's energy from the gas, in eV", "methods_and_checks": ["Plane-wave PAW DFT on slabs in VASP 6.6.1, with no zero-point terms. A learned potential proposed the structures, r²SCAN+rVV10 converged them, and any other method is a single point on those. Where 17 saddles from the same search were set against experiments, mostly for small molecules on silicon and metals, r²SCAN+rVV10's energy from the gas was off by 0.38 eV on average (70% of their mean size), and too low in 16. Against seven measured activation energies of eliminations from silanes, halodisilanes and germanes in the gas, r²SCAN+rVV10 with zero-point terms was off by 0.18 eV on average (8%), and missed our mark on the changes between like reactions (0.28 eV off, or about 100% of their mean size). On those molecules ωB97M-V (7%) and CCSD(T) (5%) met our marks. The highest step of one atom's removal didn't predict the measured activation energies of eight whole etches of Si and SiO₂, and missed our mark. Three of those, all by halogens or their atoms, had a stage for which no path to a stable product was found, and the other five were off by 0.8 eV on average (about 80%). These checks, and any counts of repeated searches, are from calculations in our DFT code, another code. The quickest 26 of 28 steps that were searched afresh in both codes had the same sort of outcome, though in one a search found only a part of the path. Their r²SCAN+rVV10 barriers and other energies differed by a mean 0.018 eV (under 2%), and by at most 0.05 eV but for two reaction energies (0.13 and 0.28 eV), whose searches probably found different products. The other 2 weren't compared. RPBE has no dispersion term, so can put a state that dispersion binds, as it does a large adsorbed molecule, far too high. The methods' agreement is therefore also counted without it. A value “on a cluster” is a hybrid's on the slab, corrected to the named method on a cluster that is cut from it, and so isn't independent of that hybrid's."], "agreement": {"margin": 0.03, "all methods but RPBE and ωB97M-V on a cluster": {"on_each_pair's_order": {"agree": 0, "disagree": 0, "too_close_to_tell": 1}}, "all methods": {"on_each_pair's_order": {"agree": 0, "disagree": 0, "too_close_to_tell": 1}}, "HSE06-D3(BJ) against r²SCAN+rVV10": {"on_each_pair's_order": {"agree": 0, "disagree": 0, "too_close_to_tell": 1}, "mean_difference": 0.06, "mean_absolute_difference_as_percent_of_the_mean_size": 3.3}, "rev-vdW-DF2 against r²SCAN+rVV10": {"on_each_pair's_order": {"agree": 0, "disagree": 0, "too_close_to_tell": 1}, "mean_difference": -0.17, "mean_absolute_difference_as_percent_of_the_mean_size": 9.4}, "RPBE against r²SCAN+rVV10": {"on_each_pair's_order": {"agree": 1, "disagree": 0}, "mean_difference": 0.275, "mean_absolute_difference_as_percent_of_the_mean_size": 15.2}, "ωB97M-V on a cluster against r²SCAN+rVV10": {"on_each_pair's_order": {"agree": 1, "disagree": 0}, "mean_difference": 0.275, "mean_absolute_difference_as_percent_of_the_mean_size": 15.2}}}, {"quantity": "the adsorption energy, in eV", "methods_and_checks": ["Plane-wave PAW DFT on slabs in VASP 6.6.1, with no zero-point terms. A learned potential proposed the structures, r²SCAN+rVV10 converged them, and any other method is a single point on those. Where 17 saddles from the same search were set against experiments, mostly for small molecules on silicon and metals, r²SCAN+rVV10's energy from the gas was off by 0.38 eV on average (70% of their mean size), and too low in 16. Against seven measured activation energies of eliminations from silanes, halodisilanes and germanes in the gas, r²SCAN+rVV10 with zero-point terms was off by 0.18 eV on average (8%), and missed our mark on the changes between like reactions (0.28 eV off, or about 100% of their mean size). On those molecules ωB97M-V (7%) and CCSD(T) (5%) met our marks. The highest step of one atom's removal didn't predict the measured activation energies of eight whole etches of Si and SiO₂, and missed our mark. Three of those, all by halogens or their atoms, had a stage for which no path to a stable product was found, and the other five were off by 0.8 eV on average (about 80%). These checks, and any counts of repeated searches, are from calculations in our DFT code, another code. The quickest 26 of 28 steps that were searched afresh in both codes had the same sort of outcome, though in one a search found only a part of the path. Their r²SCAN+rVV10 barriers and other energies differed by a mean 0.018 eV (under 2%), and by at most 0.05 eV but for two reaction energies (0.13 and 0.28 eV), whose searches probably found different products. The other 2 weren't compared. RPBE has no dispersion term, so can put a state that dispersion binds, as it does a large adsorbed molecule, far too high. The methods' agreement is therefore also counted without it. A value “on a cluster” is a hybrid's on the slab, corrected to the named method on a cluster that is cut from it, and so isn't independent of that hybrid's."], "agreement": {"margin": 0.03, "all methods but RPBE and ωB97M-V on a cluster": {"on_each_pair's_order": {"agree": 0, "disagree": 0, "too_close_to_tell": 1}}, "all methods": {"on_each_pair's_order": {"agree": 0, "disagree": 0, "too_close_to_tell": 1}}, "HSE06-D3(BJ) against r²SCAN+rVV10": {"on_each_pair's_order": {"agree": 0, "disagree": 0, "too_close_to_tell": 1}, "mean_difference": -0.035, "mean_absolute_difference_as_percent_of_the_mean_size": 24.1}, "rev-vdW-DF2 against r²SCAN+rVV10": {"on_each_pair's_order": {"agree": 0, "disagree": 0, "too_close_to_tell": 1}, "mean_difference": -0.005, "mean_absolute_difference_as_percent_of_the_mean_size": 3.4}, "RPBE against r²SCAN+rVV10": {"on_each_pair's_order": {"agree": 0, "disagree": 0, "too_close_to_tell": 1}, "mean_difference": 0.19, "mean_absolute_difference_as_percent_of_the_mean_size": 131.0}, "ωB97M-V on a cluster against r²SCAN+rVV10": {"on_each_pair's_order": {"agree": 0, "disagree": 0, "too_close_to_tell": 1}, "mean_difference": 0.01, "mean_absolute_difference_as_percent_of_the_mean_size": 6.9}}}, {"quantity": "the reaction energy, in eV"}]}